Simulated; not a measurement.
{"formula": "CoPt9Sn2", "space_group": "P4/mmm", "property": "Bader charges", "method": {"name": "r²SCAN, with Bader's analysis of the density", "program": "our DFT code", "known_error": "In our tests on over 100 crystals, our DFT code's and VASP's mean charges of an element differed by 0.01 e in the median, and by about 0.3 e at most, in perchlorates, where our DFT code's match a calculation with all the electrons."}, "notes": ["Sites are numbered by element in the order of the structure's list, and are given only where an element's atoms differ by 0.05 e or more.", "A Bader charge is not an oxidation state: in a salt it's usually smaller, and in an alloy it also counts how the atoms share the space.", "Our own script averages the atoms' charges, and gives any maximum of the density on a bond between two like atoms of a non-metal or metalloid to those atoms.", "Electrons between the atoms, as in an electride, count as an atom's unless the density has a maximum there.", "The values leave out spin–orbit coupling.", "The remaining notes are on the crystal's structure and ground state.", "r²SCAN puts the magnetic metals Cr, Fe and Co too low in energy beside many of their compounds, so one that has been made can seem unstable, most of all where that element is among its competing phases.", "r²SCAN can give a metal moments that are too large, or that the real one lacks, and can choose the wrong order."], "values": {"mean_charges_e": {"Co": 0.82, "Pt": -0.37, "Sn": 1.24}, "charges_of_unlike_sites_e": {"Pt1": -0.19, "Pt2": -0.39, "Pt3": -0.45, "Pt4": -0.35}, "mean_basin_volumes_Å3": {"Co": 9.9, "Pt": 16.9, "Sn": 13.4}}, "structure": {"cell": {"a": 3.975, "c": 11.946}, "sites": [["Co", "1a", 0, 0, 0], ["Pt", "1c", 0.5, 0.5, 0], ["Pt", "2e", 0, 0.5, 0.5], ["Pt", "2h", 0.5, 0.5, 0.33], ["Pt", "4i", 0, 0.5, 0.1568], ["Sn", "2g", 0, 0, 0.3268]], "relaxed_in": "r²SCAN", "starting_structure": "a calculated one from the Alexandria database"}, "ground_state": {"method": "r²SCAN", "program": "our DFT code", "energy_above_hull_meV_per_atom": 15, "magnetic_order": "antiferromagnetic"}, "run_times": {"this_property": ["Our DFT code, r²SCAN single point with Bader charges (24 atoms, 324 k-points, spin-polarised): 84 s on 16 vCPUs (Intel Xeon)."]}}